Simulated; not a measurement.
{"formula": "LiZnF3", "space_group": "R3c", "property": "spin–orbit splittings at the band edges", "method": {"name": "r²SCAN with spin–orbit coupling", "program": "dft", "known_error": "In our tests on 11 semiconductors with no atom heavier than tellurium, r²SCAN's split-off energies were typically 5% under the measured ones (in Carrier and Wei, arXiv:cond-mat/0403409), while its gaps are usually too narrow, and its spin splittings have had only one test against measurement (Sakano et al., arXiv:1205.3005)."}, "notes": ["The bands, and so the gap, were made self-consistent with spin–orbit coupling, with no atom moved.", "The remaining notes are on the crystal's structure and ground state.", "The gap of a halide in r²SCAN is typically 25 to 35% too narrow, by our tests."], "values": {"r²SCAN_gap_without_the_coupling_eV": 5.23, "r²SCAN_gap_with_the_coupling_eV": 5.21, "valence_top_at": "Γ", "conduction_bottom_at": "Γ", "valence_spin_splitting_meV": 0, "valence_spin_splitting_coefficient_α_eV_Å": "under 0.05", "conduction_spin_splitting_meV": 0, "conduction_spin_splitting_coefficient_α_eV_Å": "under 0.05"}, "structure": {"cell": {"a": 5.065, "c": 13.77}, "sites": [["Li", "6a", 0, 0, 0], ["Zn", "6a", 0, 0, 0.2069], ["F", "18b", 0.0021, 0.3092, 0.1071]], "relaxed_in": "r²SCAN", "starting_structure": "a calculated one, made by putting other elements into a structure from the Materials Project or the Crystallography Open Database and relaxing it with the learned potential PET-OMat"}, "ground_state": {"method": "r²SCAN", "program": "dft", "energy_above_hull_meV_per_atom": 6, "magnetic_order": "none"}, "notes_on_the_results": {"notes": ["Without the coupling, neither edge is a threefold level that lies clear of the other bands, so no split-off energy is given.", "Spins at the valence edge: the band's two branches lie within 1 meV of each other. Near Γ they have no splitting that is linear in k, or one with a coefficient under 0.05 eV Å. The fit gives about 0.023, which is too small to be resolved here.", "Spins at the conduction edge: the band's two branches lie within 1 meV of each other. Near Γ they have no splitting that is linear in k, or one with a coefficient under 0.05 eV Å."]}, "run_times": {"this_property": ["r²SCAN+SOC single point with band energies (10 atoms, 108 k-points, with a search for the band edges over many further k-points): 7 s on 16 vCPUs (AMD EPYC)."]}}